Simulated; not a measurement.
{"material": "β-Al₀.₇₅In₀.₅Ga₀.₇₅O₃/β-In₀.₅Ga₁.₅O₃ on β-Al₀.₇₅In₀.₅Ga₀.₇₅O₃(010)", "family": "junctions of β-Ga₂O₃'s alloys", "design": {"substrate": "beta-Al0.75In0.5Ga0.75O3", "face": "010", "first": "beta-Al0.75In0.5Ga0.75O3", "second": "beta-In0.5Ga1.5O3"}, "junction": "β-Al₀.₇₅In₀.₅Ga₀.₇₅O₃/β-In₀.₅Ga₁.₅O₃ on β-Al₀.₇₅In₀.₅Ga₀.₇₅O₃(010)", "structure": "β-gallia", "substrate": "β-Al₀.₇₅In₀.₅Ga₀.₇₅O₃", "face": "(010)", "method": {"program": "dft", "version": "0.2.0 for most permittivities and relaxations of superlattices", "settings": "PAW at 520 eV. Each layer is relaxed in r²SCAN as a strained bulk crystal. Its band edges are those of a dielectric-dependent hybrid, which is PBE0 with its share of exact exchange set once to the inverse of the layer's electronic permittivity in r²SCAN. r²SCAN adds the shifts from a finer k-mesh and from spin–orbit coupling. The potentials at the atoms of an r²SCAN superlattice line up the two layers, whose middles are held while the interfaces relax, and the barriers are the mean of its two interfaces'."}, "check_against_measurements": {"summary": "The barrier for electrons was compared with 10 measured junctions of β-(Al,Ga)₂O₃ on β-Ga₂O₃ (Bhuiyan et al., 2020, 2021 and 2023; Wakabayashi et al., 2018), each a valence offset from photoemission plus measured gaps, with up to 52% Al, which was rounded to eighths. Its mean error was 0.07 eV in a value and 0.12 eV in a change between two junctions, but nine of the ten come from one laboratory and are uncertain by 0.15 to 0.2 eV, and four are on (100), which isn't offered here since its calculated value depends by up to 0.2 eV on where the alloy's cell is cut. The barrier for holes, on which the type of alignment rests, failed its check, and the face's effect, alloys with In or more Al, other substrates and the gaps are unchecked.", "properties": {"barrier for electrons": {"bar": "met", "least_change_taken_as_resolved": "0.2 eV"}}, "failed": {"barrier for holes": "an error in a change of 0.133 eV, against a bar of 0.06 and 0.125 for predicting no change"}}, "warnings": "An alloy is one small ordered cell, the interfaces are undoped, and the atoms don't vibrate. Whether a layer could be grown, or would relax its strain, separate or take another structure, is untested.", "definitions": "The barrier for electrons is the second layer's conduction edge less the first's, and that for holes is the first's valence edge less the second's. Of the four methods, the last is the result, and the only one that the check against measurements speaks of. The substrate only sets the lattice in the plane. Strain is positive under tension, against a lattice that in an alloy is interpolated linearly between calculated ones.", "barriers_from_the_first_layer_into_the_second_eV": {"r²SCAN": {"electrons": -0.449, "holes": 0.124}, "HSE06": {"electrons": -0.399, "holes": 0.118}, "dielectric-dependent hybrid": {"electrons": -0.477, "holes": -0.03}, "that hybrid with spin–orbit coupling": {"electrons": -0.477, "holes": -0.029}}, "calculated_alignment": "between straddling and staggered, as one barrier is under 0.1 eV", "layers": [{"material": "β-Al₀.₇₅In₀.₅Ga₀.₇₅O₃", "is_an_ordered_model_of_an_alloy": true, "strains_along_the_cell_vectors_in_the_plane_percent": [0.0, 0.0], "principal_strains_in_the_plane_percent": [-0.0, -0.0], "strain_along_the_growth_percent": 0.17, "mean_bonds_A": {"In–O": 2.14, "Al–O": 1.977, "Al–O in tetrahedra": 1.801, "Ga–O in tetrahedra": 1.841}, "electronic_permittivity_r2scan": 3.53, "share_of_exact_exchange": 0.283, "orbitals_of_the_edges_r2scan": {"valence": {"O 2p": 0.987, "Ga 3d": 0.006}, "conduction": {"O 2s": 0.272, "O 2p": 0.107, "In 5s": 0.233, "In 5p": 0.015, "Al 3s": 0.092, "Al 3p": 0.006, "Ga 4s": 0.269, "Ga 4p": 0.006}}, "gap_eV": {"r²SCAN": 2.837, "HSE06": 3.904, "dielectric-dependent hybrid": 4.951, "that hybrid with spin–orbit coupling": 4.952}, "structure_before_relaxing_A": {"symbols": ["O", "O", "O", "O", "O", "O", "O", "O", "O", "O", "O", "O", "In", "In", "Al", "Al", "Al", "Ga", "Ga", "Ga"], "cell": [[5.843, 0.0, 0.0], [-2.785182, 12.134466, 0.0], [0.0, 0.0, 3.084]], "positions": [[0.183175, 2.002187, 0.0], [2.807772, 2.099263, 0.0], [0.1202, 6.018695, 0.0], [2.937617, 6.115771, 0.0], [0.250045, 10.035203, 0.0], [2.874643, 10.132279, 0.0], [4.330208, 0.048538, 1.542], [1.642636, 3.96797, 1.542], [4.267234, 4.065046, 1.542], [-1.209416, 8.06942, 1.542], [1.415181, 8.166495, 1.542], [-1.272391, 12.085928, 1.542], [3.061336, 4.125718, 0.0], [-0.003518, 8.008747, 0.0], [1.389073, 1.941515, 1.542], [1.668745, 10.192951, 1.542], [4.394519, 1.092102, 0.0], [-1.336701, 11.042364, 0.0], [0.05589, 4.975131, 1.542], [3.001927, 7.159335, 1.542]]}, "structure_after_relaxing_A": {"symbols": ["O", "O", "O", "O", "O", "O", "O", "O", "O", "O", "O", "O", "In", "In", "Al", "Al", "Al", "Ga", "Ga", "Ga"], "cell": [[5.843, 0.0, 0.0], [-2.785182, 12.134466, 0.0], [0.0, 0.0, 3.089326]], "positions": [[0.156553, 1.780875, 0.0], [2.770455, 1.880979, 0.0], [0.160656, 5.903106, -0.0], [2.922515, 6.222724, 0.0], [0.339888, 10.239268, -0.0], [2.839329, 10.331054, 0.0], [4.353177, 0.104143, 1.544663], [1.488646, 3.723002, 1.544663], [4.35966, 3.972477, 1.544663], [-1.295361, 8.178951, 1.544663], [1.567561, 8.394303, 1.544663], [-1.289846, 12.094337, 1.544663], [2.984596, 4.045215, 0.0], [0.086758, 8.065407, -0.0], [1.306694, 1.776516, 1.544663], [1.713307, 10.384238, 1.544663], [4.373622, 1.010525, 0.0], [-1.327691, 11.105363, -0.0], [0.054679, 4.89508, 1.544663], [3.012977, 7.237094, 1.544663]]}}, {"material": "β-In₀.₅Ga₁.₅O₃", "is_an_ordered_model_of_an_alloy": true, "strains_along_the_cell_vectors_in_the_plane_percent": [-1.2, -1.33], "principal_strains_in_the_plane_percent": [-1.39, -1.18], "strain_along_the_growth_percent": 1.04, "mean_bonds_A": {"In–O": 2.14, "Ga–O": 2.02, "Ga–O in tetrahedra": 1.844}, "electronic_permittivity_r2scan": 3.83, "share_of_exact_exchange": 0.261, "orbitals_of_the_edges_r2scan": {"valence": {"O 2p": 0.986, "Ga 3d": 0.011}, "conduction": {"O 2s": 0.299, "O 2p": 0.028, "In 5s": 0.188, "Ga 4s": 0.472, "Ga 4p": 0.01}}, "gap_eV": {"r²SCAN": 2.512, "HSE06": 3.623, "dielectric-dependent hybrid": 4.444, "that hybrid with spin–orbit coupling": 4.446}, "structure_before_relaxing_A": {"symbols": ["O", "O", "O", "O", "O", "O", "O", "O", "O", "O", "O", "O", "In", "In", "Ga", "Ga", "Ga", "Ga", "Ga", "Ga"], "cell": [[5.843, 0.0, 0.0], [-2.785182, 12.134466, 0.0], [0.0, 0.0, 3.157379]], "positions": [[0.183175, 2.002187, 0.0], [2.807772, 2.099263, 0.0], [0.1202, 6.018695, 0.0], [2.937617, 6.115771, 0.0], [0.250045, 10.035203, 0.0], [2.874643, 10.132279, 0.0], [4.330208, 0.048538, 1.578689], [1.642636, 3.96797, 1.578689], [4.267234, 4.065046, 1.578689], [-1.209416, 8.06942, 1.578689], [1.415181, 8.166495, 1.578689], [-1.272391, 12.085928, 1.578689], [3.061336, 4.125718, 0.0], [-0.003518, 8.008747, 0.0], [1.389073, 1.941515, 1.578689], [1.668745, 10.192951, 1.578689], [4.394519, 1.092102, 0.0], [-1.336701, 11.042364, 0.0], [0.05589, 4.975131, 1.578689], [3.001927, 7.159335, 1.578689]]}, "structure_after_relaxing_A": {"symbols": ["O", "O", "O", "O", "O", "O", "O", "O", "O", "O", "O", "O", "In", "In", "Ga", "Ga", "Ga", "Ga", "Ga", "Ga"], "cell": [[5.843, 0.0, 0.0], [-2.785182, 12.134466, 0.0], [0.0, 0.0, 3.165441]], "positions": [[0.161045, 1.884873, 0.0], [2.745644, 1.941462, 0.0], [0.130678, 5.888853, -0.0], [2.927139, 6.245612, 0.0], [0.312174, 10.193004, -0.0], [2.896772, 10.249592, -0.0], [4.357308, 0.07902, 1.582721], [1.538742, 3.833924, 1.582721], [4.35658, 3.992699, 1.582721], [-1.298763, 8.141767, 1.582721], [1.519076, 8.300542, 1.582721], [-1.29949, 12.055446, 1.582721], [3.010062, 4.098611, -0.0], [0.047755, 8.035855, 0.0], [1.3243, 1.823516, 1.582721], [1.733517, 10.310949, 1.582721], [4.370446, 1.033399, 0.0], [-1.312629, 11.101066, -0.0], [0.051339, 4.923343, 1.582721], [3.006478, 7.211123, 1.582721]]}}], "superlattice": {"thicknesses_A": {"β-Al₀.₇₅In₀.₅Ga₀.₇₅O₃": 10.8, "β-In₀.₅Ga₁.₅O₃": 11.1}, "atoms_held": [2, 5, 9, 12, 16, 19, 22, 25, 29, 32, 36, 39, 44, 47, 50, 53, 58, 61, 64, 67, 71, 74, 78, 81, 85, 88, 93, 96, 100, 103, 107, 110, 113, 116, 121, 124, 127, 130, 135, 138], "structure_before_relaxing_A": {"symbols": ["O", "O", "O", "O", "O", "O", "O", "O", "O", "O", "O", "O", "O", "O", "O", "O", "O", "O", "O", "O", "O", "O", "O", "O", "O", "O", "O", "O", "O", "O", "O", "O", "O", "O", "O", "O", "O", "O", "O", "O", "O", "O", "In", "In", "In", "In", "In", "In", "In", "Al", "Al", "Al", "Al", "Al", "Al", "Al", "Al", "Al", "Al", "Al", "Ga", "Ga", "Ga", "Ga", "Ga", "Ga", "Ga", "Ga", "Ga", "Ga", "O", "O", "O", "O", "O", "O", "O", "O", "O", "O", "O", "O", "O", "O", "O", "O", "O", "O", "O", "O", "O", "O", "O", "O", "O", "O", "O", "O", "O", "O", "O", "O", "O", "O", "O", "O", "O", "O", "O", "O", "O", "O", "In", "In", "In", "In", "In", "In", "In", "Ga", "Ga", "Ga", "Ga", "Ga", "Ga", "Ga", "Ga", "Ga", "Ga", "Ga", "Ga", "Ga", "Ga", "Ga", "Ga", "Ga", "Ga", "Ga", "Ga", "Ga"], "cell": [[5.843, 0.0, 0.0], [-2.785182, 12.134466, 0.0], [0.0, 0.0, 21.891684]], "positions": [[0.156553, 1.780875, 0.0], [0.156553, 1.780875, 3.089326], [0.156553, 1.780875, 6.178652], [0.156553, 1.780875, 9.267978], [2.770455, 1.880979, 3.089326], [2.770455, 1.880979, 6.178652], [2.770455, 1.880979, 9.267978], [0.160656, 5.903106, 0.0], [0.160656, 5.903106, 3.089326], [0.160656, 5.903106, 6.178652], [0.160656, 5.903106, 9.267978], [2.922515, 6.222724, 3.089326], [2.922515, 6.222724, 6.178652], [2.922515, 6.222724, 9.267978], [0.339888, 10.239268, 0.0], [0.339888, 10.239268, 3.089326], [0.339888, 10.239268, 6.178652], [0.339888, 10.239268, 9.267978], [2.839329, 10.331054, 3.089326], [2.839329, 10.331054, 6.178652], [2.839329, 10.331054, 9.267978], [4.353177, 0.104143, 1.544663], [4.353177, 0.104143, 4.633989], [4.353177, 0.104143, 7.723315], [1.488646, 3.723002, 1.544663], [1.488646, 3.723002, 4.633989], [1.488646, 3.723002, 7.723315], [1.488646, 3.723002, 10.812641], [4.35966, 3.972477, 1.544663], [4.35966, 3.972477, 4.633989], [4.35966, 3.972477, 7.723315], [-1.295361, 8.178951, 1.544663], [-1.295361, 8.178951, 4.633989], [-1.295361, 8.178951, 7.723315], [-1.295361, 8.178951, 10.812641], [1.567561, 8.394303, 1.544663], [1.567561, 8.394303, 4.633989], [1.567561, 8.394303, 7.723315], [-1.289846, 12.094337, 1.544663], [-1.289846, 12.094337, 4.633989], [-1.289846, 12.094337, 7.723315], [-1.289846, 12.094337, 10.812641], [2.984596, 4.045215, 0.0], [2.984596, 4.045215, 3.089326], [2.984596, 4.045215, 6.178652], [2.984596, 4.045215, 9.267978], [0.086758, 8.065407, 3.089326], [0.086758, 8.065407, 6.178652], [0.086758, 8.065407, 9.267978], [1.306694, 1.776516, 1.544663], [1.306694, 1.776516, 4.633989], [1.306694, 1.776516, 7.723315], [1.713307, 10.384238, 1.544663], [1.713307, 10.384238, 4.633989], [1.713307, 10.384238, 7.723315], [1.713307, 10.384238, 10.812641], [4.373622, 1.010525, 0.0], [4.373622, 1.010525, 3.089326], [4.373622, 1.010525, 6.178652], [4.373622, 1.010525, 9.267978], [-1.327691, 11.105363, 3.089326], [-1.327691, 11.105363, 6.178652], [-1.327691, 11.105363, 9.267978], [0.054679, 4.89508, 1.544663], [0.054679, 4.89508, 4.633989], [0.054679, 4.89508, 7.723315], [3.012977, 7.237094, 1.544663], [3.012977, 7.237094, 4.633989], [3.012977, 7.237094, 7.723315], [3.012977, 7.237094, 10.812641], [0.161045, 1.884873, 12.395361], [0.161045, 1.884873, 15.560802], [0.161045, 1.884873, 18.726243], [2.745644, 1.941462, 12.395361], [2.745644, 1.941462, 15.560802], [2.745644, 1.941462, 18.726243], [2.745644, 1.941462, -0.0], [0.130678, 5.888853, 12.395361], [0.130678, 5.888853, 15.560802], [0.130678, 5.888853, 18.726243], [2.927139, 6.245612, 12.395361], [2.927139, 6.245612, 15.560802], [2.927139, 6.245612, 18.726243], [2.927139, 6.245612, -0.0], [0.312174, 10.193004, 12.395361], [0.312174, 10.193004, 15.560802], [0.312174, 10.193004, 18.726243], [2.896772, 10.249592, 12.395361], [2.896772, 10.249592, 15.560802], [2.896772, 10.249592, 18.726243], [2.896772, 10.249592, -0.0], [4.357308, 0.07902, 10.812641], [4.357308, 0.07902, 13.978082], [4.357308, 0.07902, 17.143523], [4.357308, 0.07902, 20.308964], [1.538742, 3.833924, 13.978082], [1.538742, 3.833924, 17.143523], [1.538742, 3.833924, 20.308964], [4.35658, 3.992699, 10.812641], [4.35658, 3.992699, 13.978082], [4.35658, 3.992699, 17.143523], [4.35658, 3.992699, 20.308964], [-1.298763, 8.141767, 13.978082], [-1.298763, 8.141767, 17.143523], [-1.298763, 8.141767, 20.308964], [1.519076, 8.300542, 10.812641], [1.519076, 8.300542, 13.978082], [1.519076, 8.300542, 17.143523], [1.519076, 8.300542, 20.308964], [-1.29949, 12.055446, 13.978082], [-1.29949, 12.055446, 17.143523], [-1.29949, 12.055446, 20.308964], [3.010062, 4.098611, 12.395361], [3.010062, 4.098611, 15.560802], [3.010062, 4.098611, 18.726243], [0.047755, 8.035855, 12.395361], [0.047755, 8.035855, 15.560802], [0.047755, 8.035855, 18.726243], [0.047755, 8.035855, -0.0], [1.3243, 1.823516, 10.812641], [1.3243, 1.823516, 13.978082], [1.3243, 1.823516, 17.143523], [1.3243, 1.823516, 20.308964], [1.733517, 10.310949, 13.978082], [1.733517, 10.310949, 17.143523], [1.733517, 10.310949, 20.308964], [4.370446, 1.033399, 12.395361], [4.370446, 1.033399, 15.560802], [4.370446, 1.033399, 18.726243], [-1.312629, 11.101066, 12.395361], [-1.312629, 11.101066, 15.560802], [-1.312629, 11.101066, 18.726243], [-1.312629, 11.101066, -0.0], [0.051339, 4.923343, 10.812641], [0.051339, 4.923343, 13.978082], [0.051339, 4.923343, 17.143523], [0.051339, 4.923343, 20.308964], [3.006478, 7.211123, 13.978082], [3.006478, 7.211123, 17.143523], [3.006478, 7.211123, 20.308964]]}, "structure_after_relaxing_A": {"symbols": ["O", "O", "O", "O", "O", "O", "O", "O", "O", "O", "O", "O", "O", "O", "O", "O", "O", "O", "O", "O", "O", "O", "O", "O", "O", "O", "O", "O", "O", "O", "O", "O", "O", "O", "O", "O", "O", "O", "O", "O", "O", "O", "In", "In", "In", "In", "In", "In", "In", "Al", "Al", "Al", "Al", "Al", "Al", "Al", "Al", "Al", "Al", "Al", "Ga", "Ga", "Ga", "Ga", "Ga", "Ga", "Ga", "Ga", "Ga", "Ga", "O", "O", "O", "O", "O", "O", "O", "O", "O", "O", "O", "O", "O", "O", "O", "O", "O", "O", "O", "O", "O", "O", "O", "O", "O", "O", "O", "O", "O", "O", "O", "O", "O", "O", "O", "O", "O", "O", "O", "O", "O", "O", "In", "In", "In", "In", "In", "In", "In", "Ga", "Ga", "Ga", "Ga", "Ga", "Ga", "Ga", "Ga", "Ga", "Ga", "Ga", "Ga", "Ga", "Ga", "Ga", "Ga", "Ga", "Ga", "Ga", "Ga", "Ga"], "cell": [[5.843, 0.0, 0.0], [-2.785182, 12.134466, 0.0], [0.0, 0.0, 21.891684]], "positions": [[0.141286, 1.80447, 0.052969], [0.159895, 1.785519, 3.095484], [0.156553, 1.780875, 6.178652], [0.126564, 1.805929, 9.207154], [2.772739, 1.886032, 3.085538], [2.770455, 1.880979, 6.178652], [2.782273, 1.899677, 9.220692], [0.147918, 5.895884, -0.032577], [0.160097, 5.893757, 3.081314], [0.160656, 5.903106, 6.178652], [0.145786, 5.903816, 9.28352], [2.921415, 6.228491, 3.083142], [2.922515, 6.222724, 6.178652], [2.917374, 6.238526, 9.287851], [0.326921, 10.216701, 0.050436], [0.339017, 10.233191, 3.093062], [0.339888, 10.239268, 6.178652], [0.333681, 10.224018, 9.264287], [2.841018, 10.3245, 3.096223], [2.839329, 10.331054, 6.178652], [2.836058, 10.305991, 9.260653], [4.354248, 0.093142, 1.558448], [4.353177, 0.104143, 4.633989], [4.347083, 0.088666, 7.709488], [1.50219, 3.737117, 1.535729], [1.488646, 3.723002, 4.633989], [1.497088, 3.735196, 7.725452], [1.517905, 3.810958, 10.830771], [4.358698, 3.986092, 1.531935], [4.35966, 3.972477, 4.633989], [4.357826, 3.990969, 7.726008], [-1.292395, 8.156276, 1.535403], [-1.295361, 8.178951, 4.633989], [-1.295478, 8.174827, 7.726369], [-1.294691, 8.159889, 10.839206], [1.556537, 8.376239, 1.538205], [1.567561, 8.394303, 4.633989], [1.561053, 8.386318, 7.726837], [-1.286715, 12.101459, 1.544039], [-1.289846, 12.094337, 4.633989], [-1.292717, 12.091742, 7.729754], [-1.293527, 12.060894, 10.83024], [3.002337, 4.061375, -0.028993], [2.988588, 4.058779, 3.083466], [2.984596, 4.045215, 6.178652], [2.999457, 4.068354, 9.282053], [0.083785, 8.053029, 3.085457], [0.086758, 8.065407, 6.178652], [0.07625, 8.055163, 9.281451], [1.330451, 1.789827, 1.567776], [1.306694, 1.776516, 4.633989], [1.32189, 1.783304, 7.703565], [1.701424, 10.36666, 1.56473], [1.713307, 10.384238, 4.633989], [1.709849, 10.369065, 7.716934], [1.699244, 10.352942, 10.801323], [4.372823, 1.019694, 0.03365], [4.377866, 1.012924, 3.094052], [4.373622, 1.010525, 6.178652], [4.3632, 1.00768, 9.235368], [-1.328082, 11.103147, 3.086879], [-1.327691, 11.105363, 6.178652], [-1.335214, 11.087119, 9.26847], [0.06064, 4.897351, 1.523663], [0.054679, 4.89508, 4.633989], [0.060445, 4.900436, 7.731359], [3.007799, 7.231941, 1.5262], [3.012977, 7.237094, 4.633989], [3.011627, 7.235121, 7.729519], [3.002944, 7.239956, 10.846037], [0.143801, 1.866767, 12.391493], [0.161045, 1.884873, 15.560802], [0.158566, 1.866145, 18.73606], [2.737142, 1.930676, 12.406673], [2.745644, 1.941462, 15.560802], [2.742083, 1.928806, 18.72341], [2.786525, 1.896648, 0.03854], [0.136152, 5.909031, 12.416512], [0.130678, 5.888853, 15.560802], [0.138032, 5.898235, 18.719021], [2.921886, 6.245864, 12.409437], [2.927139, 6.245612, 15.560802], [2.930924, 6.235842, 18.719971], [2.925215, 6.228479, -0.030967], [0.322291, 10.220152, 12.331327], [0.312174, 10.193004, 15.560802], [0.31634, 10.207004, 18.737459], [2.853382, 10.296787, 12.33261], [2.896772, 10.249592, 15.560802], [2.888494, 10.272093, 18.738947], [2.868434, 10.291917, 0.053555], [4.3524, 0.075007, 10.75928], [4.348942, 0.078458, 13.973606], [4.357308, 0.07902, 17.143523], [4.359782, 0.123292, 20.377889], [1.531769, 3.829085, 13.982691], [1.538742, 3.833924, 17.143523], [1.523679, 3.802926, 20.308913], [4.361234, 3.981845, 10.847946], [4.356093, 3.997499, 13.983697], [4.35658, 3.992699, 17.143523], [4.362791, 3.9798, 20.292522], [-1.300996, 8.1676, 13.9773], [-1.298763, 8.141767, 17.143523], [-1.300008, 8.160943, 20.302278], [1.548795, 8.380737, 10.836229], [1.528408, 8.318308, 13.979844], [1.519076, 8.300542, 17.143523], [1.534599, 8.321485, 20.299974], [-1.309378, 12.040451, 13.975354], [-1.29949, 12.055446, 17.143523], [-1.29547, 12.043035, 20.309208], [3.000414, 4.08459, 12.411889], [3.010062, 4.098611, 15.560802], [3.005867, 4.078123, 18.722191], [0.064266, 8.060624, 12.406077], [0.047755, 8.035855, 15.560802], [0.052882, 8.050792, 18.724774], [0.071138, 8.051432, -0.025072], [1.286338, 1.806681, 10.795825], [1.319215, 1.811298, 13.968202], [1.3243, 1.823516, 17.143523], [1.291217, 1.80024, 20.343169], [1.748391, 10.322914, 13.964053], [1.733517, 10.310949, 17.143523], [1.744713, 10.347043, 20.334686], [4.35379, 1.005747, 12.366451], [4.370446, 1.033399, 15.560802], [4.363884, 1.017997, 18.747528], [-1.327257, 11.090862, 12.390902], [-1.312629, 11.101066, 15.560802], [-1.312232, 11.106329, 18.722905], [-1.319151, 11.101677, 0.003859], [0.045728, 4.927096, 10.851693], [0.050836, 4.922757, 13.984538], [0.051339, 4.923343, 17.143523], [0.05091, 4.920441, 20.288279], [3.0129, 7.21651, 13.984432], [3.006478, 7.211123, 17.143523], [3.012187, 7.211774, 20.292829]]}}, "run_times": ["r²SCAN relaxation of a strained layer in the DFT code, 2 runs (20 atoms): 48 to 50 s each on 16 vCPUs (AMD EPYC).", "r²SCAN bands and permittivity of a strained layer in the DFT code, 2 runs (20 atoms): 86 to 87 s each on 16 vCPUs (AMD EPYC).", "r²SCAN, HSE06, dielectric-dependent hybrid and spin–orbit levels of a strained layer in the DFT code, 2 runs (20 atoms): 113 to 115 s each on 16 vCPUs (AMD EPYC).", "r²SCAN relaxation of the superlattice (140 atoms): 127 s on 16 vCPUs (AMD EPYC)."]}